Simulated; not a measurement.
{"formula": "Pd5Cu2Ga", "space_group": "Pbam", "property": "relaxed structure and formation energy", "method": {"name": "r²SCAN", "program": "dft", "known_error": "On alloys and other crystals with few anions or none in our tests, it missed measured formation enthalpies by 0.05 eV per atom and volumes by 1.5% on average. Its competing phases and elements may have used any of our builds. Put on one zero, their energies agreed within 0.13 meV per atom in nine of ten, but about one magnetic run in fifty ended in another state."}, "notes": ["A learned potential took the relaxation's first steps, and DFT finished it. No distortion of lower symmetry was looked for, except any that an order of spins or orbitals brings, so the crystal may be unstable against one.", "The hull is built from a list of measured and predicted phases of these elements, in the same method. Most of those were relaxed by a learned potential and then loosely by DFT, which in a few left the potential's cell as it was.", "In our tests the cohesive energies of 22 transition metals missed by 0.4 eV per atom on average, and a compound carries its elements' errors in proportion.", "The states at the Fermi level are averaged over about 0.1 eV.", "A label such as Pd1 counts that element's sites, in the structure's order.", "The formation energy is relative to fcc Pd (ferromagnetic in r²SCAN, unlike the real metal; the moments lower that metal by about 10 meV per Pd atom), fcc Cu and α-Ga.", "Our list of phases has no other structure of this formula, so none was compared."], "structure": {"cell": {"a": 5.309, "b": 10.32, "c": 4.073}, "sites": [["Pd", "2a", 0, 0, 0], ["Pd", "4g", 0.0988, 0.2624, 0], ["Pd", "4h", 0.1796, 0.611, 0.5], ["Cu", "4h", 0.1709, 0.8656, 0.5], ["Ga", "2c", 0, 0.5, 0]], "relaxed_in": "r²SCAN", "before_relaxation": {"source": "a calculated one from the Alexandria database", "space_group": "Pbam", "cell": {"a": 5.36, "b": 10.445, "c": 4.133}, "sites": [["Pd", "2a", 0, 0, 0], ["Pd", "4g", 0.0997, 0.2622, 0], ["Pd", "4h", 0.1777, 0.6111, 0.5], ["Cu", "4h", 0.1693, 0.8653, 0.5], ["Ga", "2c", 0, 0.5, 0]]}}, "values": {"formation_energy_eV_per_atom": -0.327, "energy_above_hull_meV_per_atom": 5, "cohesive_energy_eV_per_atom": 4.22, "band_gap_eV": 0.0, "states_at_fermi_level_per_eV_per_atom": 0.25, "unenhanced_sommerfeld_coefficient_mJ_per_K2_per_mol_of_atoms": 0.6, "density_g_per_cm3": 10.85, "volume_Å3_per_atom": 13.95, "magnetic_order": "none", "dimensions_of_bonding": 3, "is_polar": false, "nearest_neighbours_Å": {"Pd–Ga": 2.51, "Pd–Cu": 2.6}, "neighbours": {"Pd1": "4 Cu at 2.63 Å, 2 Ga at 2.65 Å and 6 Pd (2 at 2.76 and 4 at 2.89 Å)", "Pd2": "1 Ga at 2.51 Å, 4 Cu (2 at 2.60 and 2 at 2.82 Å) and 7 Pd at 2.67 to 2.84 Å", "Pd3": "2 Ga at 2.52 Å, 4 Cu at 2.62 to 2.71 Å and 7 Pd at 2.82 to 2.98 Å", "Cu": "10 Pd at 2.60 to 2.82 Å and 2 Ga at 3.02 Å", "Ga": "8 Pd (2 at 2.51, 4 at 2.52 and 2 at 2.65 Å) and 4 Cu at 3.02 Å"}, "shortest_distances_of_other_pairs_Å": {"Cu–Cu": 3.31}, "lowest_mixture_of_other_formulas": [{"formula": "Pd6Cu2Ga", "space_group": "Fmmm", "share_of_atoms": 0.375, "formation_energy_eV_per_atom": -0.297, "structure_is_from": "Alexandria"}, {"formula": "Pd4CuGa", "space_group": "Cmmm", "share_of_atoms": 0.375, "formation_energy_eV_per_atom": -0.398, "structure_is_from": "OQMD"}, {"formula": "Pd6Cu5Ga", "space_group": "Cmmm", "share_of_atoms": 0.25, "formation_energy_eV_per_atom": -0.286, "structure_is_from": "OQMD"}], "energy_above_that_mixture_meV_per_atom": 5}, "notes_on_the_results": {"notes": ["The relaxed crystal is itself among the listed phases, one from Alexandria.", "No lower state came from starting with parallel spins.", "Its electrons could fill whole bands, but these overlap the next by at least 1.58 eV."]}, "run_times": {"relaxation_and_ground_state": ["The learned potential PET-MAD, first guess at the structure, which DFT may not use (16 atoms): 14 s on 4 vCPUs (Intel Xeon).", "r²SCAN single point, 2 runs (16 atoms): 32 s (168 k-points, light settings) and 40 s (48 k-points, spin-polarised) on 4 vCPUs (Intel Xeon).", "r²SCAN single point, 3 runs (16 atoms): from 15 s to 28 s (both of those: 168 k-points, spin-polarised, light settings) on 16 vCPUs (Intel Xeon), summing to 62 s.", "r²SCAN relaxation, 2 runs (16 atoms): 16 s (378 k-points, 4 steps) and 19 s (180 k-points, 6 steps) on 16 vCPUs.", "r²SCAN single point with band energies (16 atoms, 210 k-points, bands at 197 k-points): 41 s on 16 vCPUs (Intel Xeon).", "Together these used 43 vCPU-minutes."]}}